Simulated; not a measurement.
{"formula": "Tl3Pb2NbS6", "space_group": "C2/m", "property": "relaxed structure and formation energy", "method": {"name": "r²SCAN+rVV10", "program": "dft"}, "notes": ["A learned potential took the relaxation's first steps, and DFT finished it. No distortion of lower symmetry was looked for, except any that an order of spins or orbitals brings, so the crystal may be unstable against one.", "The values with spin–orbit coupling rest on a further run, with no atom moved. All the others leave it out. In our tests on four compounds of Pb, formation energies lay 0.12 eV per atom below measured enthalpies on average without the coupling, and 0.03 below with it.", "The hull is built from a list of measured and predicted phases of these elements, in the same method. Most of those were relaxed by a learned potential and then loosely by DFT, which in a few left the potential's cell as it was.", "In our tests the cohesive energies of 22 transition metals missed by 0.4 eV per atom on average, and a compound carries its elements' errors in proportion.", "Without spin–orbit coupling, which lowers free atoms of Tl, Pb, Bi and Po, the cohesive energy is too high.", "A label such as Tl1 counts that element's sites, in the structure's order.", "The formation energy is relative to hcp Tl, fcc Pb, bcc Nb and orthorhombic S₈.", "Our list of phases has no other structure of this formula, so none was compared.", "Without spin–orbit coupling, a narrow gap in r²SCAN+rVV10 of a compound of Sb, Te, Hg or Tl can be too wide as well as too narrow."], "structure": {"cell": {"a": 7.081, "b": 12.083, "c": 7.451, "beta": 107.64}, "sites": [["Tl", "2a", 0, 0, 0], ["Tl", "4g", 0, 0.328, 0], ["Pb", "4h", 0, 0.166, 0.5], ["Nb", "2d", 0, 0.5, 0.5], ["S", "4i", 0.2826, 0, 0.7128], ["S", "8j", 0.2108, 0.3552, 0.6999]], "relaxed_in": "r²SCAN+rVV10", "before_relaxation": {"source": "a calculated one from the Alexandria database", "space_group": "C2/m", "cell": {"a": 7.151, "b": 12.267, "c": 7.563, "beta": 107.83}, "sites": [["Tl", "2a", 0, 0, 0], ["Tl", "4g", 0, 0.3315, 0], ["Pb", "4h", 0, 0.1668, 0.5], ["Nb", "2d", 0, 0.5, 0.5], ["S", "4i", 0.2816, 0, 0.7082], ["S", "8j", 0.2105, 0.3559, 0.6988]]}}, "values": {"formation_energy_eV_per_atom": -0.732, "energy_above_hull_meV_per_atom": 6, "cohesive_energy_eV_per_atom": 3.94, "band_gap_eV": 0.8, "gap_is_direct": true, "least_direct_gap_eV": 0.8, "density_g_per_cm3": 7.18, "volume_Å3_per_atom": 25.31, "magnetic_order": "none", "formation_energy_with_spin_orbit_eV_per_atom": -0.656, "band_gap_with_spin_orbit_eV": 0.72, "least_direct_gap_with_spin_orbit_eV": 0.77, "dimensions_of_bonding": 3, "is_polar": false, "nearest_neighbours_Å": {"Nb–S": 2.48, "Pb–S": 2.88, "Tl–S": 3.05}, "neighbours": {"Tl1": "6 S (4 at 3.08 and 2 at 3.34 Å) [TlS₆ octahedron, angles 69 to 111°]", "Tl2": "6 S (2 at 3.05, 2 at 3.06 and 2 at 3.36 Å) [TlS₆ octahedron, uneven bonds, angles 71 to 103°]", "Pb": "6 S (2 at 2.88, 2 at 2.89 and 2 at 2.94 Å) [PbS₆ octahedron, angles 75 to 98°]", "Nb": "6 S (4 at 2.48 and 2 at 2.52 Å) [NbS₆ octahedron]", "S1": "1 Nb at 2.52 Å, 2 Pb at 2.94 Å and 3 Tl (2 at 3.05 and 1 at 3.34 Å)", "S2": "1 Nb at 2.48 Å, 2 Pb at 2.88 and 2.89 Å and 3 Tl (1 at 3.06, 1 at 3.08 and 1 at 3.36 Å)"}, "shortest_distances_of_other_pairs_Å": {"Tl–Tl": 3.96}, "lowest_mixture_of_other_formulas": [{"formula": "Tl3NbS4", "space_group": "I-43m", "share_of_atoms": 0.667, "formation_energy_eV_per_atom": -0.772, "structure_is_from": "the Materials Project"}, {"formula": "PbS", "space_group": "Fm-3m", "share_of_atoms": 0.333, "formation_energy_eV_per_atom": -0.671, "structure_is_from": "the Materials Project"}], "energy_above_that_mixture_meV_per_atom": 6}, "notes_on_the_results": {"notes": ["Through its 6 S, each Tl shares edges with 6 Tl, 4 Pb and 2 Nb, and corners with 4 Pb and 2 Nb. Through its 6 S, Pb shares edges with 6 Tl, 3 Pb and 3 Nb, and corners with 6 Tl. Through its 6 S, Nb shares edges with 6 Tl and 6 Pb, and corners with 6 Tl.", "No moments survive from a start with parallel spins.", "The band gap is direct, at the zone-boundary point k = (0, 0, 0.5). The conduction bands are as low at the zone-boundary point k = (0.5, 0.5, 0), to within 0.01 eV. Here k is in the reciprocal axes of the conventional cell.", "Spin–orbit coupling changes the gap by at most a third, and on average narrows the direct gaps by under a third of the least one, so the bands are taken not to be inverted by it."], "on_the_method": {"known_error": "On compounds with a large volume per atom in our tests, it missed measured formation enthalpies by 0.06 eV per atom and volumes by 1.7% on average. Its competing phases and elements may have used any of our builds. Put on one zero, their energies agreed within 0.13 meV per atom in nine of ten, but about one magnetic run in fifty ended in another state."}}, "run_times": {"relaxation_and_ground_state": ["The learned potential PET-MAD, first guess at the structure, which DFT may not use (12 atoms): 15 s on 4 vCPUs (Intel Xeon).", "r²SCAN+rVV10 single point, 2 runs (12 atoms): 10 s (36 k-points) and 18 s (30 k-points, spin-polarised) on 4 vCPUs (Intel Xeon).", "r²SCAN+rVV10 relaxation, 2 runs (12 atoms): 5 s (135 k-points, 2 steps) and 7 s (63 k-points, 7 steps) on 16 vCPUs (AMD EPYC).", "r²SCAN+rVV10 single point with band energies, 3 runs (12 atoms, 84 k-points): from 4 s (bands at 34 k-points) to 19 s (bands at 151 k-points) on 16 vCPUs, summing to 33 s.", "r²SCAN+rVV10+SOC single point with band energies, 2 runs (12 atoms, 36 k-points): 19 s (bands at 7 k-points) and 39 s (with a search for the band edges over many further k-points) on 16 vCPUs (Intel Xeon).", "Together these used 30 vCPU-minutes."]}}